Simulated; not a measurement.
{"formula": "YZn3P3", "space_group": "P6_3/mmc", "property": "Bader charges", "method": {"name": "r²SCAN, with Bader's analysis of the density", "program": "our DFT code", "known_error": "In our tests on over 100 crystals, our DFT code's and VASP's mean charges of an element differed by 0.01 e in the median, and by about 0.3 e at most, in perchlorates, where our DFT code's match a calculation with all the electrons."}, "notes": ["Sites are numbered by element in the order of the structure's list, and are given only where an element's atoms differ by 0.05 e or more.", "A Bader charge is not an oxidation state: in a salt it's usually smaller, and in an alloy it also counts how the atoms share the space.", "Our own script averages the atoms' charges, and gives any maximum of the density on a bond between two like atoms of a non-metal or metalloid to those atoms."], "caution": "The crystal's structure or ground state is in some doubt; see the notes after the results.", "values": {"mean_charges_e": {"Y": 1.86, "Zn": 0.67, "P": -1.29}, "charges_of_unlike_sites_e": {"P1": -0.98, "P2": -1.44}, "mean_basin_volumes_Å3": {"Y": 14.8, "Zn": 14.4, "P": 25.8}}, "structure": {"cell": {"a": 3.972, "c": 19.798}, "sites": [["Y", "2a", 0, 0, 0], ["Zn", "2c", "1/3", "2/3", 0.25], ["Zn", "4f", "1/3", "2/3", 0.629], ["P", "2d", "1/3", "2/3", 0.75], ["P", "4f", "1/3", "2/3", 0.0848]], "relaxed_in": "r²SCAN", "starting_structure": "a calculated one from the Materials Project"}, "ground_state": {"method": "r²SCAN", "program": "our DFT code", "energy_above_hull_meV_per_atom": 0, "magnetic_order": "none"}, "notes_on_the_results": {"notes": ["The remaining notes are on the crystal's structure and ground state.", "In r²SCAN, a gap as narrow as this crystal's is often half the real one, or less."]}, "run_times": {"this_property": ["Our DFT code, r²SCAN single point with Bader charges (14 atoms, 200 k-points): 23 s on 4 vCPUs (AMD EPYC)."]}}